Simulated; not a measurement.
{"formula": "ScCuIn", "space_group": "Pmma", "property": "Bader charges", "method": {"name": "r²SCAN, with Bader's analysis of the density", "program": "our DFT code", "known_error": "In our tests on over 100 crystals, our DFT code's and VASP's mean charges of an element differed by 0.01 e in the median, and by about 0.3 e at most, in perchlorates, where our DFT code's match a calculation with all the electrons."}, "notes": ["Sites are numbered by element in the order of the structure's list, and are given only where an element's atoms differ by 0.05 e or more.", "A Bader charge is not an oxidation state: in a salt it's usually smaller, and in an alloy it also counts how the atoms share the space.", "Our own script averages the atoms' charges, and gives any maximum of the density on a bond between two like atoms of a non-metal or metalloid to those atoms.", "Electrons between the atoms, as in an electride, count as an atom's unless the density has a maximum there."], "structure": {"cell": {"a": 12.885, "b": 3.477, "c": 7.453}, "sites": [["Sc", "2e", 0.25, 0, 0.1713], ["Sc", "4i", 0.051, 0, 0.7872], ["Cu", "2e", 0.25, 0, 0.5665], ["Cu", "4j", 0.0892, 0.5, 0.0668], ["In", "2f", 0.25, 0.5, 0.8368], ["In", "4j", 0.1115, 0.5, 0.4304]], "relaxed_in": "r²SCAN", "starting_structure": "a calculated one from the Alexandria database"}, "values": {"mean_charges_e": {"Sc": 1.51, "Cu": -1.05, "In": -0.47}, "charges_of_unlike_sites_e": {"Cu1": -0.71, "Cu2": -1.22}, "mean_basin_volumes_Å3": {"Sc": 12.0, "Cu": 19.0, "In": 24.6}}, "ground_state": {"method": "r²SCAN", "program": "our DFT code", "energy_above_hull_meV_per_atom": 8, "magnetic_order": "none"}, "notes_on_the_results": {"notes": ["The remaining notes are on the crystal's structure and ground state.", "The crystal lies 8 meV per atom above another structure of this formula, one built by analogy with a form of YCuIn, in space group P-62m."]}, "run_times": {"this_property": ["Our DFT code, r²SCAN single point with Bader charges (18 atoms, 264 k-points): 35 s on 16 vCPUs (Intel Xeon)."]}}